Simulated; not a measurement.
{"formula": "Zr2Fe15Al2", "space_group": "R-3m", "property": "electric field gradients and quadrupole couplings", "method": {"name": "r²SCAN", "program": "dft", "known_error": "In our tests on 74 crystals, none a known magnet or with a U, 83 quadrupole couplings lay typically 10% from the measured ones, but small ones can be far off, and in four salts with nearly degenerate d orbitals Fe's Mössbauer splittings were mostly 1.6 to 3 times too large."}, "notes": ["The gradients are for atoms at rest. Vzz is the tensor's principal value of largest size. A coupling is the size of eQVzz/h, for the isotope's tabulated quadrupole moment Q (Stone, IAEA, INDC(NDS)-0833, 2021). A site's number counts its element's sites in the structure's order.", "At Zr, Fe1, Fe2 and Fe3, a coarser mesh of k-points may change the gradient by up to a quarter, or by 0.04 × 10²¹ V/m² where it is small.", "The gradients are those of the magnetic state, whose order, uneven filling of the orbitals or slight distortion can give a site a gradient or an asymmetry that the structure's symmetry forbids. Where it makes a site's atoms differ, the largest is given. An NQR line leaves out the hyperfine field of that order, which would split it.", "The remaining notes are on the crystal's structure and ground state.", "r²SCAN puts the magnetic metals Cr, Fe and Co too low in energy beside many of their compounds, so one that has been made can seem unstable, most of all where that element is among its competing phases.", "r²SCAN can give a metal moments that are too large, or that the real one lacks, and can choose the wrong order."], "caution": "Some of these results are doubtful; see the notes after them.", "values": {"sites": {"Zr": {"Vzz_1e21_V_per_m2": 6.65, "asymmetry": 0.0, "isotope": "91Zr", "quadrupole_coupling_size_MHz": 28.3, "highest_NQR_line_MHz": 8.49}, "Fe1": {"Vzz_1e21_V_per_m2": 5.53, "asymmetry": 0.61}, "Fe2": {"Vzz_1e21_V_per_m2": 6.41, "asymmetry": 0.9}, "Fe3": {"Vzz_1e21_V_per_m2": -5.84, "asymmetry": 0.48}, "Al": {"Vzz_1e21_V_per_m2": 0.98, "asymmetry": 0.0, "Vzz_axis": "along c (towards a neighbouring Al)", "isotope": "27Al", "quadrupole_coupling_size_MHz": 3.48, "highest_NQR_line_MHz": 1.04}}}, "structure": {"cell": {"a": 8.419, "c": 12.387}, "sites": [["Zr", "6c", 0, 0, 0.3498], ["Fe", "9d", 0.5, 0, 0.5], ["Fe", "18f", 0.3066, 0, 0], ["Fe", "18h", 0.1651, 0.8349, 0.4922], ["Al", "6c", 0, 0, 0.105]], "relaxed_in": "r²SCAN", "starting_structure": "a calculated one from the Alexandria database"}, "ground_state": {"method": "r²SCAN", "program": "dft", "energy_above_hull_meV_per_atom": 94, "magnetic_order": "ferrimagnetic"}, "notes_on_the_results": {"notes": ["By Löwdin's projections, Al's p orbital along the axis of Vzz holds 0.88 electrons, and the two across it 0.93 each on average. These counts move charge from anions to cations, so they compare only between sites with like neighbours, and to about 0.03 electron. In our tests an imbalance of under 0.2 electron followed the gradient poorly.", "Where the asymmetry is near 1, Vzz's sign and axis say little."]}, "run_times": {"this_property": ["r²SCAN single point with electric field gradients, 2 runs (19 atoms, spin-polarised): 49 s (400 k-points) and 2.3 min (864 k-points) on 16 vCPUs (Intel Xeon).", "r²SCAN single point (19 atoms, 400 k-points, spin-polarised): 63 s on 16 vCPUs (Intel Xeon).", "Together these used 67 vCPU-minutes."]}}